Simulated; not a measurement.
{"title": "HF breaking the Si–O back bond of (*O)₃SiF, with MeOH as the proton's relay, on α-cristobalite SiO₂(101) with 4.9 single silanols per nm²", "sort": "cleavage of a back bond", "process": "chemical etching, by neutral molecules or atoms in a vacuum, with no ions, light or solvent", "equation": "(*O)₃SiF + HF(g) + MeOH(g) → (*O)₂SiF₂ + *OH + CH₃OH(g)", "notation": "A star marks an atom that is bound to the rest of the solid, a dot a dangling bond, and (g) one molecule or atom in the gas.", "surface": "α-cristobalite SiO₂(101) with 4.9 single silanols per nm². On the reacting Si atom, F took the place of OH.", "molecules": ["HF, hydrogen fluoride", "MeOH, methanol"], "series": [{"series": "A molecule breaks one of a surface atom's bonds (the etchant: HF; the surface: α-cristobalite SiO₂(101) with 4.9 single silanols per nm²; the site: 1; the bond: to *O (a back bond); the atom's end groups: F; the atom's bonds to the solid: 3)", "what_changes": "the proton's relay", "here": "MeOH"}, {"series": "A molecule breaks one of a surface atom's bonds (the etchant: HF; the proton's relay: MeOH; the atom's end groups: F; the atom's bonds to the solid: 3; the kind of bond: one to the solid)", "what_changes": "the surface and its site", "here": "α-cristobalite SiO₂(101) with 4.9 single silanols per nm²; site 1; (*O)₃SiF; bond to *O (a back bond)"}, {"series": "A molecule breaks one of a surface atom's bonds (the etchant: HF; the proton's relay: MeOH; the surface: α-cristobalite SiO₂(101) with 4.9 single silanols per nm²; the site: 1; the atom's end groups at first: F; the kind of bond: one to the solid; the earlier steps' gas: HF)", "what_changes": "the number of earlier steps on that atom", "here": "0, (*O)₃SiF, bond to *O (a back bond)"}], "method": {"slab": "The slab was cut from the bulk crystal, with two sheets of tetrahedra. Its lowest layers are held at the bulk's places, and their cut bonds are capped with H. Its top was annealed with the learned potential PET-MAD-S 1.6, and r²SCAN+rVV10 then chose among several forms. For this record DFT relaxed all but the 40 held atoms of the slab's 111 (Si₃₂H₁₅O₆₃F), in a periodic cell of 12.86 by 12.86 Å at 99° (1.63 nm²) that is 25 Å high. The cell's sides and the held atoms' places were set beforehand, with our DFT code, another plane-wave PAW code.", "dft": "Plane-wave PAW DFT in VASP 6.6.1, with a cutoff of 500 eV, the Γ point alone, Gaussian smearing of 0.01 eV and a dipole correction. Each gas is one molecule in a box, at the same cutoff. The PAW datasets are VASP's C_GW_new, F_GW_new, H_GW, O_GW_new and Si, whose projectors are applied in real space on slabs. Structures were converged on r²SCAN+rVV10's own forces, to 0.03 eV/Å unless a doubt says otherwise, by our optimiser, in which a learned potential only chooses the next point. Each energy is then a single point from a fresh start, with its total moment held at a whole number. Where a closed shell on a slab had orbitals that polarise easily, or a narrow gap, a start with opposed moments was tried too, and a triplet if that won, if the gap was narrow or, in r²SCAN+rVV10, if one atom had filled and empty levels close together. A molecule with a small gap was tried at other total moments. Other methods began from r²SCAN+rVV10's moments, and on a slab kept an open shell's total. The lowest state is given, and that search can miss a lower one. The values in HSE06-D3(BJ), rev-vdW-DF2 and RPBE are such single points on r²SCAN+rVV10's structures, and not those methods' own minima or saddles. RPBE has no dispersion term, so can put a state that dispersion binds, as it does a large adsorbed molecule, far too high. The values on a finer k-mesh are single points on the same structures. Short launches in RPBE start each run, seed its spins, and print the charges of r²SCAN+rVV10's orbitals, which they then hold still. Their energies and forces, of which VASP can warn, aren't used. HSE06's exact exchange is on VASP's coarser grid (PRECFOCK = Fast), which by an estimate puts about 1% of such cases off by 0.02 to 0.05 eV, or over 10% of a small value.", "search": "Paths were searched with the potential PET-MAD (PET-MAD-S 1.6, learned from r²SCAN without spin), with D3(BJ) added. From 3 choices of reacting atoms it relaxed 179 poses with the bonds half made, tried to climb from 31 of them to saddles, and drove the bonds from 16 other starts, and found 8 paths, repeats included. 5 of the lowest paths were then tried in DFT. The record gives one that runs downhill from the gas if there is one, and otherwise the lowest, preferring those without side reactions. Each saddle has a negative curvature in DFT, and was followed down on both sides. A lower path, or another reaction altogether, may exist. Any barrier between the gas and the path's start wasn't searched for in DFT. Beside those counts, a second search from 40 new starts, with another learned potential, offered DFT two further paths. The lowest product was also sought by a second search, from new starts. Adsorbed forms were then sought again, by 236 relaxations on PET-MAD, this time also keeping those in which a proton passes to a base. DFT relaxed none of the new forms.", "clusters": "A value “on a cluster” is the slab's in HSE06-D3(BJ), plus the named method's less HSE06-D3(BJ)'s on CH10F2O4Si2, which is cut from each structure around the reacting atoms, with H on its 5 cut bonds. A gas is its own cluster. Those runs are PySCF's, all-electron and scalar-relativistic (X2C), with density fitting and no counterpoise correction. The functionals are in x2c-TZVPPall with added diffuse functions, and the VV10 and rVV10 terms are evaluated on densities that were converged without them. CCSD(T) is on restricted Hartree–Fock orbitals in x2c-TZVPPall, with a frozen core, and without the empty natural orbitals that MP2 and HSE06 hardly fill. MP2 adds those orbitals and the step to x2c-QZVPPall with diffuse functions, without extrapolating. Whatever the cluster leaves out, such as most of a molecule's binding by dispersion, stays the hybrid's. As a test of the cut, the change from r²SCAN+rVV10 to HSE06-D3(BJ) in the barrier differs by 0.05 eV between cluster and slab, or 4% of that value. In six steps of deposition, ωB97M-V's values on a cluster lay a mean 0.07 eV (6%) from its values on the whole slab in our DFT code, mostly binding more, and 0.19 eV (25%) for one adsorption.", "zero_point_terms": "They are harmonic, from the vibrations of 14 atoms at and around the reacting bonds, with all the others held. DFT's are from central differences of 0.03 Å, which soften the turning of an X–H, so that a free H₂'s or HF's reads up to about 200i cm⁻¹. "}, "known_errors": ["Where 17 saddles from the same search were set against experiments, mostly for small molecules on silicon and metals, r²SCAN+rVV10's energy from the gas was off by 0.38 eV on average (70% of their mean size), and too low in 16. Against seven measured activation energies of eliminations from silanes, halodisilanes and germanes in the gas, r²SCAN+rVV10 with zero-point terms was off by 0.18 eV on average (8%), and missed our mark on the changes between like reactions (0.28 eV off, or about 100% of their mean size). On those molecules ωB97M-V (7%) and CCSD(T) (5%) met our marks. The highest step of one atom's removal didn't predict the measured activation energies of eight whole etches of Si and SiO₂, and missed our mark. Three of those, all by halogens or their atoms, had a stage for which no path to a stable product was found, and the other five were off by 0.8 eV on average (about 80%). These checks, and any counts of repeated searches, are from calculations in our DFT code, another code. The quickest 26 of 28 steps that were searched afresh in both codes had the same sort of outcome, though in one a search found only a part of the path. Their r²SCAN+rVV10 barriers and other energies differed by a mean 0.018 eV (under 2%), and by at most 0.05 eV but for two reaction energies (0.13 and 0.28 eV), whose searches probably found different products. The other 2 weren't compared.", "In a random 44 steps with a whole barrier, a harder search from another seed moved that by a mean 0.04 eV (3%), and lowered no highest saddle by over 0.05 eV, but in two it found only a barrier 0.3 or 0.5 eV (5 or 48%) higher. Of eight with a partial or stray path, it lowered one by 1.05 eV (75% of those barriers' mean). Of 11 with no barrier, it gave a saddle in one. ", "Energies are electronic ones, extrapolated to no smearing, with no zero-point, thermal or entropy terms and no spin–orbit coupling. They hold for this slab and coverage, and the slab's size wasn't varied for this case.", "A lower adsorbed form may still lie nearby. "], "reacting_bonds": {"mechanism_searched": "The reacting Si atom gains F, and the O atom from which it parts gains H. The proton goes by way of MeOH, which takes it and gives up one of its own.", "site_and_mechanism": "by a relay", "bonds_to_form": ["Si81–F112", "O115–H113", "O78–H119"], "bonds_to_break": ["F112–H113", "O115–H119", "Si81–O78"]}, "outcome": "Two saddles were found on the path. The step's largest rise is from the adsorbed complex to the products apart.", "values": [{"quantity": "barrier", "definition": "The energy of saddle 1 less that of the adsorbed complex. It's the path's largest rise from a minimum to a later saddle. The path itself starts 0.39 eV above the latter, and no barrier between those two was calculated.", "eV": {"r²SCAN+rVV10": 1.44, "CCSD(T) on a cluster": 1.71, "HSE06-D3(BJ)": 1.68, "rev-vdW-DF2": 1.51, "RPBE": 2.06, "ωB97M-V on a cluster": 1.6, "r²SCAN+rVV10 on a finer k-mesh": 1.44}, "agreement": "The slab's 3 methods with dispersion span 0.24 eV, or 17% of r²SCAN+rVV10's value.", "zero_point_term_to_add_eV": {"r²SCAN+rVV10": -0.03}}, {"quantity": "saddle's energy from the gas", "definition": "The energy of saddle 1 less that of the reactants apart. It's negative where the saddle lies below the gas's level.", "eV": {"r²SCAN+rVV10": -0.05, "CCSD(T) on a cluster": 0.38, "HSE06-D3(BJ)": 0.24, "rev-vdW-DF2": 0.08, "RPBE": 1.28, "ωB97M-V on a cluster": 0.22, "r²SCAN+rVV10 on a finer k-mesh": -0.05}, "agreement": "The slab's 3 methods with dispersion disagree on the sign, and span 0.29 eV. RPBE, without dispersion, has the opposite sign to r²SCAN+rVV10. CCSD(T) on a cluster has the opposite sign to r²SCAN+rVV10. ωB97M-V on a cluster has the opposite sign to r²SCAN+rVV10.", "zero_point_term_to_add_eV": {"r²SCAN+rVV10": 0.1}}, {"quantity": "reverse barrier", "definition": "The energy of saddle 1 less that of the path's end. It's the largest such rise on the way back from the path's end.", "eV": {"r²SCAN+rVV10": 0.49, "CCSD(T) on a cluster": 0.73, "HSE06-D3(BJ)": 0.61, "rev-vdW-DF2": 0.44, "RPBE": 0.85, "ωB97M-V on a cluster": 0.64, "r²SCAN+rVV10 on a finer k-mesh": 0.49}, "agreement": "The slab's 3 methods with dispersion span 0.17 eV, or 35% of r²SCAN+rVV10's value.", "zero_point_term_to_add_eV": {"r²SCAN+rVV10": -0.08}}, {"quantity": "largest rise", "definition": "Each method's own largest rise from one state to a later one, between the reactants and the products, among the states that it calculated. In r²SCAN+rVV10 it's from the adsorbed complex to the products apart. In r²SCAN+rVV10 its surface after the step lies 0.57 eV above the lowest product found, so a better way to the gas may need up to that much less.", "eV": {"r²SCAN+rVV10": 1.61, "CCSD(T) on a cluster": 1.71, "HSE06-D3(BJ)": 1.68, "rev-vdW-DF2": 1.66, "RPBE": 2.06, "ωB97M-V on a cluster": 1.6, "r²SCAN+rVV10 on a finer k-mesh": 1.61}, "agreement": "The slab's 3 methods with dispersion span 0.07 eV, or 4% of r²SCAN+rVV10's value.", "zero_point_term_to_add_eV": {"r²SCAN+rVV10": -0.04}}, {"quantity": "adsorption energy", "definition": "The energy of the adsorbed complex less that of the reactants apart. It's negative where the gas binds, before it reacts. Only places near the reacting sites were searched.", "eV": {"r²SCAN+rVV10": -1.5, "CCSD(T) on a cluster": -1.33, "HSE06-D3(BJ)": -1.43, "rev-vdW-DF2": -1.43, "RPBE": -0.78, "ωB97M-V on a cluster": -1.37, "r²SCAN+rVV10 on a finer k-mesh": -1.5}, "agreement": "The slab's 3 methods with dispersion agree on the sign, and span 0.07 eV, or 5% of r²SCAN+rVV10's value. RPBE, without dispersion, has the same sign as r²SCAN+rVV10.", "zero_point_term_to_add_eV": {"r²SCAN+rVV10": 0.13}}, {"quantity": "reaction energy", "definition": "The energy of the products apart less that of the reactants apart. It's negative where the step releases energy. The surface after was relaxed from this path's end, and may not be in its lowest form.", "eV": {"r²SCAN+rVV10": 0.11, "CCSD(T) on a cluster": 0.25, "HSE06-D3(BJ)": 0.24, "rev-vdW-DF2": 0.23, "RPBE": 0.52, "ωB97M-V on a cluster": 0.2, "r²SCAN+rVV10 on a finer k-mesh": 0.11}, "agreement": "The slab's 3 methods with dispersion agree on the sign, and span 0.13 eV, or 118% of r²SCAN+rVV10's value. RPBE, without dispersion, has the same sign as r²SCAN+rVV10.", "zero_point_term_to_add_eV": {"r²SCAN+rVV10": 0.09}}, {"quantity": "reaction energy to the lowest product found", "definition": "The same equation's energy, to the lowest product of a separate search over sites and conformers, which a learned potential proposed and DFT relaxed. No path to that product was calculated. This case's series take this value. Its route or site: by a relay. In it O57 is bonded to H119 and Si53; Si81 is bonded to F111, F112, O85 and O78; F112 is bonded to Si81; H119 is bonded to O57.", "eV": {"r²SCAN+rVV10": -0.46, "HSE06-D3(BJ)": -0.32, "rev-vdW-DF2": -0.36, "RPBE": -0.07, "r²SCAN+rVV10 on a finer k-mesh": -0.46}, "agreement": "The slab's 3 methods with dispersion agree on the sign, and span 0.14 eV, or 30% of r²SCAN+rVV10's value. RPBE, without dispersion, has the same sign as r²SCAN+rVV10."}, {"quantity": "reaction energy before anything leaves", "definition": "The energy of the path's end less that of the reactants apart.", "eV": {"r²SCAN+rVV10": -0.54, "CCSD(T) on a cluster": -0.34, "HSE06-D3(BJ)": -0.36, "rev-vdW-DF2": -0.36, "RPBE": 0.43, "ωB97M-V on a cluster": -0.41, "r²SCAN+rVV10 on a finer k-mesh": -0.54}, "agreement": "The slab's 3 methods with dispersion agree on the sign, and span 0.18 eV, or 33% of r²SCAN+rVV10's value. RPBE, without dispersion, has the opposite sign to r²SCAN+rVV10.", "zero_point_term_to_add_eV": {"r²SCAN+rVV10": 0.18}}, {"quantity": "desorption energy of what leaves", "definition": "The energy of the products apart less that of the path's end. It includes the surface's relaxation afterwards, and no barrier to it was searched for. In r²SCAN+rVV10 its surface after the step lies 0.57 eV above the lowest product found, so a better way to the gas may need up to that much less.", "eV": {"r²SCAN+rVV10": 0.65, "CCSD(T) on a cluster": 0.59, "HSE06-D3(BJ)": 0.6, "rev-vdW-DF2": 0.58, "RPBE": 0.1, "ωB97M-V on a cluster": 0.61, "r²SCAN+rVV10 on a finer k-mesh": 0.65}, "agreement": "The slab's 3 methods with dispersion agree on the sign, and span 0.07 eV, or 11% of r²SCAN+rVV10's value. RPBE, without dispersion, has the same sign as r²SCAN+rVV10.", "zero_point_term_to_add_eV": {"r²SCAN+rVV10": -0.08}}], "rate_constants": {"about": "log₁₀ of rates in s⁻¹ over one saddle at one site, by harmonic transition-state theory. Each takes its method's energies, and r²SCAN+rVV10's quantum vibrations of the atoms that the zero-point terms cover, with those under 50 cm⁻¹ raised to that. The spread is that of the methods with dispersion. It isn't the whole error, since tunnelling, other paths, anharmonic motion and the other atoms' entropy are left out. None is given where a barrier is too low for the theory, or from a molecule that the method binds by under 3kT. They haven't been checked against measurements, and aren't rates of growth or etching.", "tables": [{"of": "From the adsorbed complex over saddle 1. The molecule can desorb instead, so this doesn't rank gases by how readily they react. The products lie above this saddle, so the whole step can be far slower.", "rates": [{"celsius": 25, "log10_per_second": {"r²SCAN+rVV10": -12.1, "CCSD(T) on a cluster": -16.5, "HSE06-D3(BJ)": -16.0, "rev-vdW-DF2": -13.2, "RPBE": -22.5, "ωB97M-V on a cluster": -14.7}, "spread_in_decades": 4.4}, {"celsius": 250, "log10_per_second": {"r²SCAN+rVV10": -1.8, "CCSD(T) on a cluster": -4.4, "HSE06-D3(BJ)": -4.0, "rev-vdW-DF2": -2.5, "RPBE": -7.8, "ωB97M-V on a cluster": -3.3}, "spread_in_decades": 2.6}, {"celsius": 600, "log10_per_second": {"r²SCAN+rVV10": 3.7, "CCSD(T) on a cluster": 2.1, "HSE06-D3(BJ)": 2.3, "rev-vdW-DF2": 3.2, "RPBE": 0.1, "ωB97M-V on a cluster": 2.8}, "spread_in_decades": 1.6}]}, {"of": "Backwards from the path's end over saddle 1. The molecule can desorb instead, so this doesn't rank gases by how readily they react.", "rates": [{"celsius": 25, "log10_per_second": {"r²SCAN+rVV10": 5.2, "CCSD(T) on a cluster": 1.2, "HSE06-D3(BJ)": 3.2, "rev-vdW-DF2": 6.1, "RPBE": null, "ωB97M-V on a cluster": 2.7}, "spread_in_decades": 4.9}, {"celsius": 250, "log10_per_second": {"r²SCAN+rVV10": 8.1, "CCSD(T) on a cluster": 5.8, "HSE06-D3(BJ)": 6.9, "rev-vdW-DF2": 8.6, "RPBE": null, "ωB97M-V on a cluster": 6.6}, "spread_in_decades": 2.8}, {"celsius": 600, "log10_per_second": {"r²SCAN+rVV10": 9.6, "CCSD(T) on a cluster": 8.2, "HSE06-D3(BJ)": 8.9, "rev-vdW-DF2": 9.9, "RPBE": null, "ωB97M-V on a cluster": 8.7}, "spread_in_decades": 1.7}]}]}, "states": {"about": "All of these are r²SCAN+rVV10's, unless a key names another method. An atom's number is its place in the cell, and a bonded neighbour is any atom within about 1.3 times the sum of the covalent radii, which at a saddle can be a mere contact. Energies count from the surface before the step, with any arriving gas far away. An imaginary wavenumber is from DFT's curvature along a direction that the optimiser's model gave, so its size is roughly a lower limit. Stiff vibrations are the harmonic ones above 1300 cm⁻¹, of the atoms around the reacting bonds alone. A slab's gap and edges are those of the whole thin slab at its k-points, surface states and underside included, so they aren't the material's own. Where a molecule has no bound empty level, its LUMO is a state of its box. The dipole is the whole cell's, and is positive where its positive end is on top. Bader's charges are from VASP's smooth valence density, in basins that critic2 found, and in tests lay up to 0.23 e from those of our DFT code (about 6% of Si's, and 10% of H's). ", "in_order": [{"state": "the surface before the step", "is": "a minimum", "lengths_Å": {"Si81–O78": 1.61}, "bonded_neighbours_Å": {"O78": "Si81 1.61, Si54 1.62", "Si81": "F111 1.58, O85 1.61, O57 1.61, O78 1.61"}, "bader_charges_e": {"O78": -1.63, "Si81": 3.26}, "gap_eV": {"r²SCAN+rVV10": 6.68, "HSE06-D3(BJ)": 7.75}, "band_edges_from_the_vacuum_eV": {"r²SCAN+rVV10": {"highest_filled": -8.21, "lowest_empty": -1.53}, "HSE06-D3(BJ)": {"highest_filled": -9.15, "lowest_empty": -1.4}}, "dipole_e_Å": -0.08, "angles_deg": {"Si81–O78–Si54": 138}}, {"state": "the first arriving gas", "is": "a molecule of HF", "lengths_Å": {"F112–H113": 0.92}, "stiff_vibrations_per_cm": [4055], "bonded_neighbours_Å": {"F112": "H113 0.92", "H113": "F112 0.92"}, "bader_charges_e": {"F112": -0.77, "H113": 0.77}, "homo_lumo_gap_eV": {"r²SCAN+rVV10": 9.72, "HSE06-D3(BJ)": 10.73}}, {"state": "the second arriving gas", "is": "a molecule of CH₄O", "lengths_Å": {"O115–H119": 0.96}, "stiff_vibrations_per_cm": [1369, 1464, 1487, 1501, 2985, 3039, 3116, 3801], "bonded_neighbours_Å": {"O115": "H119 0.96, C114 1.42", "H119": "O115 0.96"}, "bader_charges_e": {"O115": -1.17, "H119": 0.61}, "homo_lumo_gap_eV": {"r²SCAN+rVV10": 6.37, "HSE06-D3(BJ)": 7.04}}, {"state": "the adsorbed complex", "is": "a minimum off the path, the lowest that was found with the gas whole, which may lie at another site", "energy_eV": -1.5, "lengths_Å": {"O115–H113": 1.28, "F112–H113": 1.07, "O115–H119": 0.99, "F112–H103": 1.63, "H119–O100": 1.65}, "bonded_neighbours_Å": {"O100": "H104 0.97, Si76 1.64", "H103": "O99 0.98", "F112": "H113 1.07", "H113": "F112 1.07", "O115": "H119 0.99, C114 1.44", "H119": "O115 0.99"}, "bader_charges_e": {"O100": -1.5, "H103": 0.71, "F112": -0.79, "H113": 0.72, "O115": -1.2, "H119": 0.68, "sum over the atoms from the gas": 0.01}, "gap_eV": {"r²SCAN+rVV10": 6.54, "HSE06-D3(BJ)": 7.63}, "dipole_e_Å": -0.02}, {"state": "the path's start", "is": "a minimum", "energy_eV": -1.11, "lengths_Å": {"Si81–F112": 4.42, "O115–H113": 1.47, "O78–H119": 4.66, "F112–H113": 0.99, "O115–H119": 0.97, "Si81–O78": 1.61}}, {"state": "saddle 1", "is": "a saddle", "energy_eV": -0.05, "lengths_Å": {"Si81–F112": 1.68, "O115–H113": 0.99, "O78–H119": 1.24, "F112–H113": 1.63, "O115–H119": 1.21, "Si81–O78": 1.73}, "angles_deg": {"H113–F112–Si81": 106, "O78–Si81–F112": 103, "F112–H113–O115": 143, "H119–O115–H113": 95, "O115–H119–O78": 159, "Si81–O78–H119": 103}, "imaginary_wavenumber_per_cm": 478, "bonded_neighbours_Å": {"O78": "H119 1.24, Si54 1.68, Si81 1.73", "Si81": "O57 1.64, O85 1.68, O78 1.73, F112 1.68, F111 1.71", "F112": "Si81 1.68", "H113": "O115 0.99", "O115": "H113 0.99, H119 1.21, C114 1.47", "H119": "O115 1.21, O78 1.24"}, "bader_charges_e": {"O78": -1.56, "Si81": 3.27, "F112": -0.84, "H113": 0.7, "O115": -1.21, "H119": 0.66}, "gap_eV": {"r²SCAN+rVV10": 6.33, "HSE06-D3(BJ)": 7.39}, "dipole_e_Å": 0.21}, {"state": "intermediate 1", "is": "a minimum", "energy_eV": -0.1, "lengths_Å": {"Si81–F112": 1.65, "O115–H113": 0.97, "O78–H119": 1.03, "F112–H113": 1.83, "O115–H119": 1.56, "Si81–O78": 1.78}}, {"state": "saddle 2", "is": "a saddle", "energy_eV": -0.08, "lengths_Å": {"Si81–F112": 1.63, "O115–H113": 0.97, "O78–H119": 1.01, "F112–H113": 2.25, "O115–H119": 1.63, "Si81–O78": 1.84}, "angles_deg": {"H113–F112–Si81": 91, "O78–Si81–F112": 125, "F112–H113–O115": 130, "H119–O115–H113": 105, "O115–H119–O78": 153, "Si81–O78–H119": 103}, "bonded_neighbours_Å": {"O78": "H119 1.01, Si54 1.70, Si81 1.84", "Si81": "O57 1.62, O85 1.67, O78 1.84, F112 1.63, F111 1.70", "F112": "Si81 1.63", "H113": "O115 0.97", "O115": "H113 0.97, C114 1.46", "H119": "O78 1.01"}, "bader_charges_e": {"O78": -1.55, "Si81": 3.28, "F112": -0.84, "H113": 0.67, "O115": -1.21, "H119": 0.7}, "gap_eV": {"r²SCAN+rVV10": 6.44, "HSE06-D3(BJ)": 7.5}, "dipole_e_Å": 0.11}, {"state": "the path's end", "is": "a minimum", "energy_eV": -0.54, "lengths_Å": {"Si81–F112": 1.58, "O115–H113": 0.96, "O78–H119": 0.98, "F112–H113": 3.78, "O115–H119": 1.87, "Si81–O78": 2.71}, "bonded_neighbours_Å": {"O78": "H119 0.98, Si54 1.62", "Si81": "F112 1.58, F111 1.60, O85 1.60, O57 1.61", "F112": "Si81 1.58", "H113": "O115 0.96", "O115": "H113 0.96, C114 1.44", "H119": "O78 0.98"}, "bader_charges_e": {"O78": -1.51, "Si81": 3.27, "F112": -0.84, "H113": 0.65, "O115": -1.2, "H119": 0.7}, "gap_eV": {"r²SCAN+rVV10": 6.44, "HSE06-D3(BJ)": 7.48}, "dipole_e_Å": 0.2}, {"state": "the surface after the step", "is": "a minimum", "lengths_Å": {"Si81–F112": 1.58, "O78–H119": 0.97, "Si81–O78": 2.72}, "stiff_vibrations_per_cm": [3749], "bonded_neighbours_Å": {"O78": "H119 0.97, Si54 1.62", "Si81": "F112 1.58, F111 1.59, O85 1.61, O57 1.62", "F112": "Si81 1.58", "H119": "O78 0.97"}, "bader_charges_e": {"O78": -1.5, "Si81": 3.27, "F112": -0.84, "H119": 0.7}, "gap_eV": {"r²SCAN+rVV10": 6.46, "HSE06-D3(BJ)": 7.57}, "band_edges_from_the_vacuum_eV": {"r²SCAN+rVV10": {"highest_filled": -8.24, "lowest_empty": -1.79}, "HSE06-D3(BJ)": {"highest_filled": -9.19, "lowest_empty": -1.62}}, "dipole_e_Å": -0.28}, {"state": "the leaving gas", "is": "a molecule of CH₄O", "lengths_Å": {"O115–H113": 0.96}, "stiff_vibrations_per_cm": [1365, 1462, 1486, 1498, 2979, 3033, 3107, 3794], "bonded_neighbours_Å": {"H113": "O115 0.96", "O115": "H113 0.96, C114 1.42"}, "bader_charges_e": {"H113": 0.61, "O115": -1.17}, "homo_lumo_gap_eV": {"r²SCAN+rVV10": 6.38, "HSE06-D3(BJ)": 7.04}}]}, "structures": {"about": "Positions in Å of the reacting groups and the atoms that hold them, with the vacuum along +z. The minima and saddles are r²SCAN+rVV10's. The slab is periodic in its plane, so two bonded atoms may be printed a cell apart.", "the path's start": "Si54 4.64 0.40 11.32; O57 7.35 -1.55 11.66; O78 5.84 0.44 12.41; Si81 7.18 -0.38 12.75; O85 8.44 0.60 12.84; F111 7.01 -1.08 14.16; F112 5.02 1.88 15.88; H113 5.10 2.87 15.88; C114 6.16 5.13 16.07; O115 5.04 4.32 15.66; H116 7.08 4.83 15.56; H117 5.95 6.18 15.87; H118 6.28 4.98 17.14; H119 4.93 4.39 14.70", "saddle 1": "Si54 4.64 0.39 11.35; O57 7.53 -1.40 11.59; O78 5.82 0.47 12.55; Si81 7.14 -0.58 12.96; O85 8.34 0.59 12.83; F111 6.14 -1.89 13.42; F112 7.27 -0.39 14.63; H113 6.23 0.80 15.02; C114 6.62 2.74 15.03; O115 5.76 1.60 14.67; H116 7.60 2.60 14.58; H117 6.14 3.63 14.65; H118 6.68 2.76 16.12; H119 5.75 1.23 13.52", "saddle 2": "Si54 4.63 0.39 11.33; O57 7.51 -1.52 11.72; O78 5.88 0.53 12.47; Si81 7.21 -0.61 13.02; O85 8.30 0.64 12.81; F111 5.92 -1.61 13.53; F112 7.73 -0.78 14.56; H113 6.20 0.71 15.26; C114 6.80 2.59 15.19; O115 5.87 1.52 14.84; H116 7.79 2.36 14.80; H117 6.41 3.49 14.74; H118 6.83 2.69 16.28; H119 5.78 1.15 13.26", "the path's end": "Si54 4.71 0.48 11.32; O57 7.52 -1.75 12.03; O78 5.97 0.79 12.28; Si81 7.87 -0.84 13.32; O85 8.56 0.55 12.96; F111 6.57 -0.74 14.25; F112 8.81 -1.58 14.36; H113 6.15 0.95 15.23; C114 6.60 2.87 15.36; O115 5.77 1.78 14.91; H116 7.62 2.75 14.99; H117 6.17 3.78 14.95; H118 6.60 2.92 16.45; H119 5.87 1.29 13.11"}, "run_times": ["search for the lowest product with the learned potential PET-MAD and D3(BJ), 2 runs (113 to 119 atoms): 474 to 492 s each on 16 vCPUs (AMD EPYC).", "search for the step's paths with the learned potential PET-MAD and D3(BJ) (119 atoms): 5,800 s on 16 vCPUs (AMD EPYC).", "starts for a second search with the learned potential PET-MAD and D3(BJ) (119 atoms): 529 s on 8 vCPUs (AMD EPYC).", "searches for saddles and their ends with a learned potential, and not DFT (119 atoms): 128 s on one shared H100.", "single points on a second search's paths with the learned potential PET-MAD and D3(BJ) (119 atoms): 361 s on 4 vCPUs (AMD EPYC).", "first guesses at the step's saddles with the learned potential PET-MAD and D3(BJ) (113 atoms): 532 s on 16 vCPUs (Intel Xeon).", "relaxations with a learned potential, and not DFT (113 atoms): 64 s on one shared H100.", "checks of the proposed structures with the learned potential PET-MAD and D3(BJ) (113 atoms): 51 s on 8 vCPUs (AMD EPYC).", "search for adsorbed complexes with the learned potential PET-MAD and D3(BJ), 2 runs (119 atoms): 1,032 to 1,120 s each on 16 vCPUs (Intel Xeon).", "single points of a molecule or a capped cluster in HSE06-D3(BJ), ωB97M-V, r²SCAN+rVV10, in a triple-zeta basis, in PySCF, 9 runs (2 to 19 atoms): 10 to 170 s each on 8 vCPUs (AMD EPYC, Intel Xeon).", "CCSD(T) of a molecule or a capped cluster in a triple-zeta basis, with MP2 in a quadruple-zeta one, in PySCF, 4 runs (2 to 11 atoms): 10 to 105 s each on 8 vCPUs (AMD EPYC).", "CCSD(T) of a molecule or a capped cluster in a triple-zeta basis, with MP2 in a quadruple-zeta one, in PySCF, 5 runs (13 to 19 atoms): 168 to 1,110 s each on 16 vCPUs (AMD EPYC, Intel Xeon)."]}